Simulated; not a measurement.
{"formula": "C10H20N2O2", "space_group": "P-1", "property": "effective masses", "method": {"name": "r²SCAN+rVV10 without spin–orbit coupling or phonons, as the bare bands' conductivity masses, averaged over each edge's carriers at 300 K", "program": "The DFT code and BoltzTraP2 26.3.1"}, "notes": ["A carrier's mass is the harmonic mean over directions.", "The distance to the next band is the least at one k-point, among the states within 0.1 eV of the edge.", "A density-of-states mass gives the effective density of states at 300 K, and can lie under the conductivity mass where a band isn't parabolic.", "Values are capped at 50 mₑ. A heavier mass is only rough, and the interpolation's noise can make it far too light.", "Coordinates of k are in the reciprocal axes of the conventional cell.", "The remaining notes are on the crystal's structure and ground state.", "In a crystal of molecules, the gap in r²SCAN+rVV10 was typically 35 to 45% narrower than by G₀W₀ in our tests."], "values": {"electron_mass_mₑ": 21, "electron_masses_by_direction_mₑ": {"at 3° from a": 8.7, "at 12° from b": "over 50", "at 7° from the normal to the ab plane": "over 50"}, "electron_density_of_states_mass_mₑ": 10, "effective_density_of_conduction_states_at_300_K_per_cm3": 8.4e+20, "conduction_bottom_at": "zone-boundary point k = (0, 0, 0.5)", "distance_to_the_next_conduction_band_eV": 0.05, "hole_mass_mₑ": 16, "hole_masses_by_direction_mₑ": {"at 3° from b": 6.2, "at 8° from the normal to the bc plane": "over 50", "at 10° from the normal to the ab plane": "over 50"}, "hole_density_of_states_mass_mₑ": 13, "effective_density_of_valence_states_at_300_K_per_cm3": 1.1e+21, "valence_top_at": "near k = (0.18, 0.02, 0.46)", "distance_to_the_next_valence_band_eV": 0.0}, "structure": {"cell": {"a": 4.637, "b": 9.429, "c": 12.887, "alpha": 79.2, "beta": 90.68, "gamma": 82.85}, "sites": [["C", "2i", 0.001, 0.2536, 0.4275], ["C", "2i", 0.0153, 0.2119, 0.2414], ["C", "2i", 0.0284, 0.1951, 0.0504], ["C", "2i", 0.1418, 0.835, 0.849], ["C", "2i", 0.1448, 0.8102, 0.6547], ["C", "2i", 0.1885, 0.9948, 0.8226], ["C", "2i", 0.3693, 0.3784, 0.7661], ["C", "2i", 0.4225, 0.1933, 0.5569], ["C", "2i", 0.469, 0.5509, 0.158], ["C", "2i", 0.4612, 0.6343, 0.3332], ["H", "2i", 0.086, 0.8316, 0.0166], ["H", "2i", 0.0196, 0.936, 0.1986], ["H", "2i", 0.0423, 0.3271, 0.218], ["H", "2i", 0.0634, 0.3095, 0.0303], ["H", "2i", 0.1524, 0.9262, 0.6259], ["H", "2i", 0.2852, 0.0275, 0.8908], ["H", "2i", 0.1589, 0.4433, 0.7418], ["H", "2i", 0.1934, 0.3906, 0.5511], ["H", "2i", 0.3322, 0.0175, 0.7567], ["H", "2i", 0.2331, 0.1499, 0.254], ["H", "2i", 0.3555, 0.7685, 0.863], ["H", "2i", 0.2535, 0.6108, 0.1354], ["H", "2i", 0.2418, 0.1289, 0.0605], ["H", "2i", 0.2915, 0.0664, 0.4567], ["H", "2i", 0.2652, 0.7128, 0.3154], ["H", "2i", 0.3669, 0.7547, 0.6671], ["H", "2i", 0.3247, 0.2703, 0.8048], ["H", "2i", 0.3953, 0.5287, 0.3681], ["H", "2i", 0.4394, 0.4397, 0.1947], ["H", "2i", 0.4125, 0.4541, 0.9143], ["O", "2i", 0.0805, 0.6236, 0.5564], ["O", "2i", 0.3719, 0.9018, 0.4078], ["N", "2i", 0.2371, 0.1658, 0.4785], ["N", "2i", 0.3636, 0.3202, 0.5882]], "relaxed_in": "r²SCAN+rVV10", "starting_structure": "a measured one from the Crystallography Open Database"}, "ground_state": {"method": "r²SCAN+rVV10", "program": "dft", "energy_above_hull_meV_per_atom": 69, "magnetic_order": "none"}, "notes_on_the_results": {"notes": ["Electrons, whose edge lies at the zone-boundary point k = (0, 0, 0.5): 8.71 mₑ at 3° from a, 52 at 12° from b and 140 at 7° from the normal to the ab plane, with a harmonic mean of 21.2. Their density-of-states mass, with all bands and valleys, is 10.4 mₑ. At the edge's own wavevector, the next band lies 0.11 eV higher. Among the states within 0.1 eV of the edge, that vertical distance falls to about 0.05 eV.", "The valence band comes within 0.02 eV of its top at the zone-boundary point k = (0, 0, 0.5) too.", "Holes, whose edge lies at a point near k = (0.18, 0.02, 0.46): 6.21 mₑ at 3° from b, 74 at 8° from the normal to the bc plane and 77 at 10° from the normal to the ab plane, with a harmonic mean of 16.0. Their band comes within 0.02 eV of that edge at the zone-boundary point k = (0, 0, 0.5), where the gap counts as direct. Their density-of-states mass, with all bands and valleys, is 12.6 mₑ. At the edge's own wavevector, the next band lies 0.17 eV lower. Among the states within 0.1 eV of the edge, that vertical distance falls to zero.", "The remaining notes are on the crystal's structure and ground state.", "Its volume ends 7% smaller than in the measured structure from which it began. The calculation leaves out thermal and zero-point expansion."], "on_the_method": {"known_error": "We have no test on crystals of molecules or on bands as narrow as its electrons' and holes', whose masses depend strongly on the functional, and whose real carriers often hop as small polarons."}}, "run_times": {"this_property": ["r²SCAN+rVV10 single point with band energies, 6 runs (68 atoms, 20 k-points): from 9 s (bands at 2 k-points) to 66 s (bands at 320 k-points) on 16 vCPUs, summing to 3.8 min.", "BoltzTraP2, band interpolation and Boltzmann transport (68 atoms, 6 bands, 442 irreducible k-points): 4 s on 4 vCPUs (AMD EPYC).", "Together these used 61 vCPU-minutes."]}}